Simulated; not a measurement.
{"formula": "Co2MnS4", "space_group": "Imma", "property": "plasma frequency and Fermi velocity", "method": {"name": "r²SCAN", "program": "The DFT code and BoltzTraP2 26.3.1", "known_error": "In our tests on 28 metals, its plasma frequencies missed the measured ones by 13% in the median and were mostly too high, most of all in the magnets Fe and FeSn, at 1.7 and 2.6 times the measured."}, "notes": ["BoltzTraP2 interpolated the bands from 428 irreducible k-points. The sums over the Fermi surface are at 300 K, without spin–orbit coupling. The plasma frequency is Drude's, unscreened. All electrons are taken to have one mean free path λ, which isn't calculated. Correlations that make electrons heavier are left out.", "These are the figures of the magnetic order that is given, and can change much with that order.", "The remaining notes are on the crystal's structure and ground state.", "Without a U, r²SCAN can turn an insulating sulfide or selenide with moments into a metal, as r²SCAN did GaV₄S₈ in our tests, though most such metals had no gap in HSE06 either.", "r²SCAN can give a metal moments that are too large, or that the real one lacks, and can choose the wrong order."], "values": {"plasma_frequency_eV": 1.8, "rms_fermi_velocity_1e5_m_per_s": 2.68, "resistivity_times_mean_free_path_1e-16_ohm_m2": 43.6, "lowest_plasma_frequency_eV": 1.73, "highest_plasma_frequency_eV": 1.84, "resistivity_times_mean_free_path_along_best_axis_1e-16_ohm_m2": 41.8, "resistivity_times_mean_free_path_along_worst_axis_1e-16_ohm_m2": 45.8, "spin_polarisation_of_current_percent": 100}, "structure": {"cell": {"a": 6.788, "b": 6.835, "c": 9.631}, "sites": [["Co", "4a", 0, 0, 0], ["Co", "4e", 0, 0.25, 0.6269], ["Mn", "4c", 0.25, 0.25, 0.25], ["S", "8h", 0, 0.0087, 0.2367], ["S", "8i", 0.2253, 0.25, 0.0033]], "relaxed_in": "r²SCAN", "starting_structure": "a calculated one from the Alexandria database"}, "ground_state": {"method": "r²SCAN", "program": "dft", "energy_above_hull_meV_per_atom": 35, "magnetic_order": "ferrimagnetic"}, "notes_on_the_results": {"notes": ["The plasma frequency is 1.84 eV along c, 1.82 along b and 1.73 along a, with a root mean square of 1.80.", "The resistivity times λ is 41.8 × 10⁻¹⁶ Ω m² along b, 43.2 along c and 45.8 along a, with a harmonic mean of 43.6.", "The mean plasma frequency is 1.79 eV for the majority spin and 0.06 eV for the minority spin, which add in squares. In these sums the two spins have 0.27 and 0.00 states per eV and atom. With one relaxation time, the current's spin polarisation is 100%, in favour of the majority spin.", "The remaining notes are on the crystal's structure and ground state.", "Another structure of this formula, one built by analogy with a form of NiCo₂S₄, in space group Fd-3m, lies 23 meV per atom below the crystal."]}, "run_times": {"this_property": ["r²SCAN single point with band energies, 5 runs (14 atoms, 400 k-points, spin-polarised): from 19 s (bands at 64 k-points) to 58 s (bands at 320 k-points) on 16 vCPUs (AMD EPYC), summing to 3.5 min.", "BoltzTraP2, band interpolation and Boltzmann transport, 3 runs (14 atoms, 11 bands): from 3 s (64 irreducible k-points) to 5 s (428 irreducible k-points) on 4 vCPUs (AMD EPYC), summing to 12 s.", "Together these used 57 vCPU-minutes."]}}